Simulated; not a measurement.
{"formula": "LaFeZr2N4", "space_group": "Cmcm", "property": "altermagnetism and spin splitting", "method": {"name": "r²SCAN", "program": "dft", "known_error": "Its classing of a given order agreed with a second analysis for all 137 antiferromagnets in our tests, so it is as sure as the calculated order and structure."}, "notes": ["The remaining notes are on the crystal's structure and ground state.", "r²SCAN can give a metal moments that are too large, or that the real one lacks, and can choose the wrong order.", "r²SCAN puts the magnetic metals Cr, Fe and Co too low in energy beside many of their compounds, so this crystal's energy above the hull may be too high."], "caution": "The crystal's structure or ground state is in some doubt; see the notes after the results.", "structure": {"cell": {"a": 3.31, "b": 11.16, "c": 11.175}, "sites": [["La", "4c", 0, 0.1023, 0.25], ["Fe", "4c", 0, 0.8397, 0.25], ["Zr", "8f", 0, 0.367, 0.0499], ["N", "4a", 0, 0, 0], ["N", "4c", 0, 0.4342, 0.25], ["N", "8f", 0, 0.2651, 0.6117]], "relaxed_in": "r²SCAN", "starting_structure": "a calculated one from the Alexandria database"}, "values": {"is_altermagnet": false, "largest_spin_moment_within_a_sphere_μB": 2.35}, "ground_state": {"method": "r²SCAN", "program": "dft", "energy_above_hull_meV_per_atom": 52, "magnetic_order": "antiferromagnetic"}, "notes_on_the_results": {"notes": ["In the calculated order, spins are opposed in all of the Fe–Fe pairs at 3.31 Å. The real crystal's pattern can be another.", "It isn't an altermagnet, since a translation takes one spin's atoms to the other's, which makes the two spins' bands the same at every k-point. None of the orders that were searched is one.", "The remaining notes are on the crystal's structure and ground state.", "A non-collinear magnetic order, of which none was calculated, is likely to be lower.", "In its magnetic order, a distortion strains the crystal by up to 0.2% and shifts atoms by up to 0.02 Å, which is averaged out in the structure that is given."]}}